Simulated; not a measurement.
{"series": "Au in the voids of amorphous equal alloys of Zr", "what_changes": "the other metal", "about": "These values are gathered from the members' own records, and the series may have further members that aren't given here. A pair of members is compared in the methods that have both. The methods disagree on it if two put it in opposite orders, each by more than any stated margin, and it's otherwise too close to tell if one is within that margin. Signs are counted likewise. A percentage is null where the mean size is within the margin. Agreement between methods doesn't show that they're right.", "quantities": [{"quantity": "the mean solution energy of an extra atom that was put into a void, against its element, in eV", "methods_and_checks": ["Plane-wave PAW DFT, on paths that a learned potential proposed, in cells of 100 to 120 atoms that learned potentials quenched. The other methods are single points on them, and PBEsol's and RPBE's are scaled to their own volumes. This missed its check. In 16 scored cases in glasses of metals alone, the main method's mean barrier was on average 48% from the measured activation energy of diffusion (Hahn et al., 1987; Dörner and Mehrer, 1991; Sharma et al., 1994; Faupel et al., 2003; Rigoni et al., 2024), and too low in all, where our mark was 20%. So these single hops' barriers and rates shouldn't be taken for those of long-range diffusion. Changes between guests in one glass were off by a mean of 0.18 eV, or 65% of their measured size, and 8 of the 8 over 0.3 eV had the right sign. Ag's mean barrier in CuZr was 32% over a doubtful measurement that we had set aside beforehand. No solution energy was checked. Sites differ, so in nitrides and carbides a case's mean solution energy has a standard error of about 0.24 eV (34% of its typical size), and its mean barrier one of 0.23 eV (18%). In other hosts those are 0.16 eV (26%) and 0.18 eV (16%)."], "members": [{"member": "amorphous Co₅₀Zr₅₀"}, {"member": "amorphous Ni₅₀Zr₅₀", "note": "In 4 of 6 places it took a host atom's site. Its record has doubts on 1 of 6 places.", "r²SCAN": -0.63, "PBEsol": -0.6, "RPBE": -0.52}, {"member": "amorphous Cu₅₀Zr₅₀", "note": "In 3 of 6 places it took a host atom's site. Its record has doubts on 2 of 6 places.", "r²SCAN": -0.74, "PBEsol": -0.68, "RPBE": -0.64}, {"member": "amorphous Ru₅₀Zr₅₀", "note": "In 2 of 6 places it took a host atom's site.", "r²SCAN": -0.39, "PBEsol": -0.43, "RPBE": -0.33}]}, {"quantity": "the mean barrier of the lowest single hop that was found from where it came to rest, in eV", "methods_and_checks": ["Plane-wave PAW DFT, on paths that a learned potential proposed, in cells of 100 to 120 atoms that learned potentials quenched. The other methods are single points on them, and PBEsol's and RPBE's are scaled to their own volumes. This missed its check. In 16 scored cases in glasses of metals alone, the main method's mean barrier was on average 48% from the measured activation energy of diffusion (Hahn et al., 1987; Dörner and Mehrer, 1991; Sharma et al., 1994; Faupel et al., 2003; Rigoni et al., 2024), and too low in all, where our mark was 20%. So these single hops' barriers and rates shouldn't be taken for those of long-range diffusion. Changes between guests in one glass were off by a mean of 0.18 eV, or 65% of their measured size, and 8 of the 8 over 0.3 eV had the right sign. Ag's mean barrier in CuZr was 32% over a doubtful measurement that we had set aside beforehand. No solution energy was checked. Sites differ, so in nitrides and carbides a case's mean solution energy has a standard error of about 0.24 eV (34% of its typical size), and its mean barrier one of 0.23 eV (18%). In other hosts those are 0.16 eV (26%) and 0.18 eV (16%)."], "members": [{"member": "amorphous Co₅₀Zr₅₀"}, {"member": "amorphous Ni₅₀Zr₅₀", "note": "In 4 of 6 places it took a host atom's site. Its record has doubts on 1 of 6 places.", "r²SCAN": 1.09, "PBEsol": 1.08, "RPBE": 0.99}, {"member": "amorphous Cu₅₀Zr₅₀", "note": "In 3 of 6 places it took a host atom's site. Its record has doubts on 2 of 6 places.", "r²SCAN": 0.94, "PBEsol": 0.92, "RPBE": 0.86}, {"member": "amorphous Ru₅₀Zr₅₀", "note": "In 2 of 6 places it took a host atom's site.", "r²SCAN": 1.02, "PBEsol": 1.02, "RPBE": 0.92}]}, {"quantity": "the mean energy at that hop's top, against the guest's element, in eV", "methods_and_checks": ["Plane-wave PAW DFT, on paths that a learned potential proposed, in cells of 100 to 120 atoms that learned potentials quenched. The other methods are single points on them, and PBEsol's and RPBE's are scaled to their own volumes. This missed its check. In 16 scored cases in glasses of metals alone, the main method's mean barrier was on average 48% from the measured activation energy of diffusion (Hahn et al., 1987; Dörner and Mehrer, 1991; Sharma et al., 1994; Faupel et al., 2003; Rigoni et al., 2024), and too low in all, where our mark was 20%. So these single hops' barriers and rates shouldn't be taken for those of long-range diffusion. Changes between guests in one glass were off by a mean of 0.18 eV, or 65% of their measured size, and 8 of the 8 over 0.3 eV had the right sign. Ag's mean barrier in CuZr was 32% over a doubtful measurement that we had set aside beforehand. No solution energy was checked. Sites differ, so in nitrides and carbides a case's mean solution energy has a standard error of about 0.24 eV (34% of its typical size), and its mean barrier one of 0.23 eV (18%). In other hosts those are 0.16 eV (26%) and 0.18 eV (16%)."], "members": [{"member": "amorphous Co₅₀Zr₅₀"}, {"member": "amorphous Ni₅₀Zr₅₀", "note": "In 4 of 6 places it took a host atom's site. Its record has doubts on 1 of 6 places.", "r²SCAN": 0.46, "PBEsol": 0.47, "RPBE": 0.47}, {"member": "amorphous Cu₅₀Zr₅₀", "note": "In 3 of 6 places it took a host atom's site. Its record has doubts on 2 of 6 places.", "r²SCAN": 0.2, "PBEsol": 0.23, "RPBE": 0.21}, {"member": "amorphous Ru₅₀Zr₅₀", "note": "In 2 of 6 places it took a host atom's site.", "r²SCAN": 0.64, "PBEsol": 0.59, "RPBE": 0.59}]}]}